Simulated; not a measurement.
{"formula": "Sc3RhIn3Sn2", "space_group": "P-62m", "property": "Bader charges", "method": {"name": "r²SCAN, with Bader's analysis of the density", "program": "our DFT code", "known_error": "In our tests on over 100 crystals, our DFT code's and VASP's mean charges of an element differed by 0.01 e in the median, and by about 0.3 e at most, in perchlorates, where our DFT code's match a calculation with all the electrons."}, "notes": ["A Bader charge is not an oxidation state: in a salt it's usually smaller, and in an alloy it also counts how the atoms share the space.", "Our own script averages the atoms' charges, and gives any maximum of the density on a bond between two like atoms of a non-metal or metalloid to those atoms.", "Electrons between the atoms, as in an electride, count as an atom's unless the density has a maximum there.", "The values leave out spin–orbit coupling."], "values": {"mean_charges_e": {"Sc": 1.49, "Rh": -1.47, "In": -0.05, "Sn": -1.43}, "mean_basin_volumes_Å3": {"Sc": 13.2, "Rh": 23.4, "In": 22.6, "Sn": 33.3}}, "structure": {"cell": {"a": 7.359, "c": 4.205}, "sites": [["Sc", "3f", 0.3866, 0, 0], ["Rh", "1a", 0, 0, 0], ["In", "3g", 0.7603, 0, 0.5], ["Sn", "2d", "1/3", "2/3", 0.5]], "relaxed_in": "r²SCAN", "starting_structure": "a calculated one from the Alexandria database"}, "ground_state": {"method": "r²SCAN", "program": "our DFT code", "energy_above_hull_meV_per_atom": 30, "magnetic_order": "none"}, "run_times": {"this_property": ["Our DFT code, r²SCAN single point with Bader charges (9 atoms, 588 k-points): 38 s on 4 vCPUs (Intel Xeon)."]}}